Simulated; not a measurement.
{"formula": "ZrTi2Au", "space_group": "P4_2/mmc", "property": "electric field gradients and quadrupole couplings", "method": {"name": "r²SCAN", "program": "dft", "known_error": "These runs use the DFT code's usual PAW data, as the ground state did."}, "notes": ["The gradients are for atoms at rest. Vzz is the tensor's principal value of largest size. A coupling is the size of eQVzz/h, for the isotope's tabulated quadrupole moment Q (Stone, IAEA, INDC(NDS)-0833, 2021).", "Spin–orbit coupling is left out, which can move the gradients at and beside Au. In our tests it moved some heavy elements' by next to nothing, and Bi's in Bi₂Se₃ by over half.", "The gradients are those of the magnetic state, whose order, uneven filling of the orbitals or slight distortion can give a site a gradient or an asymmetry that the structure's symmetry forbids. Where it makes a site's atoms differ, the largest is given. An NQR line leaves out the hyperfine field of that order, which would split it."], "caution": "Some of these results are doubtful; see the notes after them.", "structure": {"cell": {"a": 5.239, "c": 5.274}, "sites": [["Zr", "2e", 0, 0, 0.25], ["Ti", "4k", 0.2564, 0.5, 0.5], ["Au", "2c", 0, 0.5, 0]], "relaxed_in": "r²SCAN", "starting_structure": "a calculated one from the Open Quantum Materials Database"}, "values": {"sites": {"Zr": {"Vzz_1e21_V_per_m2": 17.7, "asymmetry": 0.0, "isotope": "91Zr", "quadrupole_coupling_size_MHz": 75.2, "highest_NQR_line_MHz": 22.6}, "Ti": {"Vzz_1e21_V_per_m2": 1.43, "asymmetry": 0.48, "isotope": "49Ti", "quadrupole_coupling_size_MHz": 8.57, "highest_NQR_line_MHz": 1.79}, "Au": {"Vzz_1e21_V_per_m2": -3.09, "asymmetry": 0.39, "Vzz_axis": "at right angles to c", "isotope": "197Au", "quadrupole_coupling_size_MHz": 40.9, "highest_NQR_line_MHz": 20.9}}}, "ground_state": {"method": "r²SCAN", "program": "dft", "energy_above_hull_meV_per_atom": 52, "magnetic_order": "antiferromagnetic"}, "notes_on_the_results": {"notes": ["By Löwdin's projections in the DFT code, Au's d orbitals hold 9.45 electrons, and dxy + dx²−y² − (dxz + dyz)/2 − dz² is 0.00, with z along the axis of Vzz. These counts move charge from anions to cations, so they compare only between sites with like neighbours, and to about 0.03 electron. A positive imbalance makes Vzz more positive, but uneven p orbitals, which aren't counted, often outweigh it.", "The gradient at Au is less sure than the known error says. Those of linear gold(I) were 11 to 38% too small, and those of square-planar gold(III) up to 1.9 mm/s off, most of all where the measured one is near zero.", "At Zr and Ti, a coarser mesh of k-points may change the gradient by up to a quarter, or by 0.04 × 10²¹ V/m² where it is small.", "The remaining notes are on the crystal's structure and ground state.", "DFT often gives a metal weak moments that the real one lacks, so this one's may not be real."]}, "run_times": {"this_property": ["r²SCAN single point with electric field gradients (16 atoms, 648 k-points, spin-polarised): 65 s on 16 vCPUs (Intel Xeon).", "r²SCAN single point with electric field gradients on a coarser k-mesh as a check (16 atoms, 300 k-points, spin-polarised): 5.8 min on 4 vCPUs (Intel Xeon).", "r²SCAN single point (16 atoms, 300 k-points, spin-polarised): 23 s on 16 vCPUs (AMD EPYC).", "Together these used 47 vCPU-minutes."]}}